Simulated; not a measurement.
{"formula": "ZnNiGeO4", "space_group": "P4_122", "property": "lattice thermal conductivity", "of": {"temperature_K": 300}, "method": {"name": "the phonons' Boltzmann equation with three-phonon, four-phonon and isotope scattering but none by spins, and wave-like tunnelling between branches, on forces from r²SCAN+U", "program": "The DFT code, phono3py 4.13 and FourPhonon 1.3, with our own scripts for the force constants", "known_error": "In our test of r²SCAN near 300 K on 44 crystals that are bonded in three dimensions, it lay typically 13% above single crystals' measured values and 50% above polycrystals', and one in ten was off by a factor of 2. None of those was a metal or a magnet, or held hydrogen."}, "notes": ["The conductivity is a mean over directions, for the perfect lattice as it is at 0 K, whether or not that survives to this temperature.", "The force constants were fitted to the forces in 26 randomly displaced supercells, with Born charges found by perturbation theory with PBEsol+U, on the crystal as relaxed in that, with a U of 6.2 eV on Ni.", "The forces are those of the antiferromagnetic state that was calculated, at 0 K. Heat that the spins carry is left out, and so is their scattering of phonons. That scattering would lower the lattice's part, above all where the spins are disordered. In our test at 300 K, MnF₂, MnO and MnTe, and NiO and Fe₂O₃ with a U, came out at 0.7 to 1.4 times their measured conductivities, but Cr₂O₃ at 3.4 times.", "The strongest bonds set the cubic forces' share, which says little of a loosely held atom.", "The carriers' medians are weighted by the heat that each mode carries, and that of the free path needn't be the product of the other two. These medians follow whichever modes still carry the heat, so more scattering can raise them.", "Branches are counted from the lowest at each wavevector.", "The phonons' mesh has 245 wavevectors, and a listed mode's share of the heat is that of all its equivalent wavevectors together. The modes nearest Γ also stand for the longer waves that the mesh misses, so their shares, and those of the lowest frequencies, depend on the mesh.", "Tunnelling between branches is in the conductivity, and is left out of the shares of the heat and of the medians.", "The crystal is taken as perfectly ordered, and any mixing of its elements on one kind of site, as in a solid solution, would usually lower the conductivity, and greatly if their masses differ widely.", "An element's sites are numbered in the order in which the structure lists them.", "The heat capacity and the diffusivity too are the vibrations' alone.", "Wavevectors q are in the reciprocal axes of the conventional cell.", "The remaining notes are on the crystal's structure and ground state.", "In our tests on oxides of divalent Mn or Ni, the gap in r²SCAN with a U was mostly too narrow, by up to 1.8 eV.", "r²SCAN+U can choose the wrong magnetic order, or give one to a crystal that really has none."], "structure": {"cell": {"a": 5.892, "c": 8.237}, "sites": [["Zn", "4c", 0.2478, 0.2478, 0.375], ["Ni", "4a", 0, 0.2507, 0], ["Ge", "4b", 0.5, 0.2463, 0], ["O", "8d", 0.033, 0.2677, 0.7501], ["O", "8d", 0.2684, 0.481, 0.9817]], "relaxed_in": "r²SCAN+U (U = 2.4 eV on Ni)", "starting_structure": "a calculated one from the Open Quantum Materials Database"}, "values": {"conductivity_W_per_m_K": 21, "conductivity_by_axis_W_per_m_K": {"a": 21, "b": 21, "c": 22}, "isotopically_pure_conductivity_W_per_m_K": 22, "conductivity_in_100_nm_grains_W_per_m_K": 8.6, "conductivity_by_axis_within_one_100_nm_grain_W_per_m_K": {"a": 8.4, "b": 8.4, "c": 8.9}, "frequency_below_which_heat_is_carried_in_100_nm_grains_cm-1": {"50%": 93, "90%": 210}, "percent_of_heat_by_the_lowest_three_branches_in_100_nm_grains": 67, "lattice_thermal_diffusivity_mm2_per_s": 7.0, "isochoric_heat_capacity_MJ_per_m3_K": 3.01, "heat_carriers": {"median_free_path_nm": 180, "median_speed_km_per_s": 3.7, "median_lifetime_ps": 36, "percent_of_heat_capacity_that_carries_half_the_heat": 0.44}, "frequency_below_which_heat_is_carried_cm-1": {"50%": 67, "90%": 125}, "percent_of_heat_by_frequency_cm-1": {"0 to 40": 19, "40 to 60": 24, "60 to 80": 18, "80 to 100": 19, "100 to 120": 8, "120 to 140": 4, "140 to 160": 1, "160 to 180": 0, "180 to 200": 1, "over 200": 5}, "percent_of_heat_by_branch": {"1": 26, "2": 32, "3": 26, "4": 4, "5": 3, "6": 0, "7 to 84": 8}, "modes_that_carry_the_most_heat": [{"branch": 3, "at": "q = (1/7, 0, 0)", "equivalent_wavevectors": 4, "frequency_cm-1": 59, "speed_km_per_s": 7.1, "lifetime_ps": 68, "percent_of_heat": 7.2}, {"branch": 2, "at": "q = (1/7, 0, 0)", "equivalent_wavevectors": 4, "frequency_cm-1": 34, "speed_km_per_s": 4.1, "lifetime_ps": 180, "percent_of_heat": 6.5}, {"branch": 3, "at": "q = (1/7, 0, 1/5)", "equivalent_wavevectors": 8, "frequency_cm-1": 83, "speed_km_per_s": 6.9, "lifetime_ps": 37, "percent_of_heat": 6.3}, {"branch": 2, "at": "q = (1/7, 0, 1/5)", "equivalent_wavevectors": 8, "frequency_cm-1": 41, "speed_km_per_s": 3.6, "lifetime_ps": 81, "percent_of_heat": 3.8}, {"branch": 2, "at": "q = (0, 0, 1/5)", "equivalent_wavevectors": 2, "frequency_cm-1": 34, "speed_km_per_s": 4.1, "lifetime_ps": 200, "percent_of_heat": 3.6}, {"branch": 3, "at": "q = (1/7, 1/7, 1/5)", "equivalent_wavevectors": 8, "frequency_cm-1": 97, "speed_km_per_s": 6.4, "lifetime_ps": 25, "percent_of_heat": 3.2}, {"branch": 1, "at": "q = (0, 0, 1/5)", "equivalent_wavevectors": 2, "frequency_cm-1": 34, "speed_km_per_s": 4.1, "lifetime_ps": 180, "percent_of_heat": 3.1}, {"branch": 3, "at": "q = (0, 0, 1/5)", "equivalent_wavevectors": 2, "frequency_cm-1": 52, "speed_km_per_s": 6.4, "lifetime_ps": 69, "percent_of_heat": 3.0}], "heat_capacity_weighted_anharmonic_linewidth_percent_of_frequency": 1.1, "cubic_forces_at_classical_thermal_displacements_percent_of_harmonic": 14, "four_phonon_percent_of_heat_carrying_phonons_scattering": 3, "tunnelling_percent_of_conductivity": 2}, "ground_state": {"method": "r²SCAN+U", "program": "dft", "energy_above_hull_meV_per_atom": 0, "magnetic_order": "antiferromagnetic"}, "notes_on_the_results": {"notes": ["The conductivity would be 3% higher without four-phonon scattering, and unchanged in the relaxation-time approximation.", "Our own correction for the longest sound waves, which phono3py's mesh samples poorly, gives 20% of the conductivity.", "The grains' walls are taken to scatter every phonon. The conductivity in grains includes 0.53 W/(m K) of tunnelling, which was calculated again with the walls' scattering added to the modes' widths. The values by axis within one grain include tunnelling.", "By the fitted force constants, the lowest optical mode at Γ is 126 cm⁻¹, moving the atoms mostly perpendicular to c, with 56% of its kinetic energy on Zn, 23% on Ge and 11% on O; and the lowest mode of the waves that double the cell, at Z, is 79 cm⁻¹, moving the atoms mostly perpendicular to c, with 30% of its kinetic energy on Zn, 29% on Ge, 21% on O (11% on O1 and 10% on O2) and 20% on Ni. A mode can be low because its atoms are heavy, so these shares needn't show which atom is held most loosely.", "A separate calculation of its harmonic spectrum, by frozen waves, found no imaginary mode at its own wavevectors."]}, "run_times": {"this_property": ["Drawing of randomly displaced supercells: 4 s on 4 vCPUs (Intel Xeon).", "r²SCAN+U single point, 14 runs (spin-polarised): from 80 s (168 atoms, 2 k-points) to 8.2 min (224 atoms, 2 k-points) on 4 vCPUs, summing to 47 min.", "r²SCAN+U single point, 3 runs (280 atoms, spin-polarised): from 5 s (1 k-point) to 8 s (4 k-points) on one H100 GPU, summing to 19 s.", "r²SCAN+U single point, 13 runs (spin-polarised): from 33 s (168 atoms, 2 k-points) to 3.9 min (280 atoms, 2 k-points) on 16 vCPUs, summing to 21 min.", "PBEsol+U single point, 2 runs (56 atoms, spin-polarised): 29 s (3×3×3 k-mesh) and 95 s (5×5×5 k-mesh) on 4 vCPUs (AMD EPYC 9R45).", "PBEsol+U relaxation (56 atoms, 3×3×3 k-mesh, spin-polarised, 5 steps): 63 s on 4 vCPUs (AMD EPYC 9R45).", "PBEsol+U single point with band energies, 2 runs (56 atoms, 5×5×5 k-mesh, spin-polarised): 80 s (bands at 27 k-points) and 1.7 min (bands at 52 k-points) on 16 vCPUs (AMD EPYC).", "PBEsol+U single point with band energies, 2 runs (56 atoms, 5×5×5 k-mesh, spin-polarised): 2.8 min (bands at 28 k-points) and 3.0 min (bands at 27 k-points) on 4 vCPUs (Intel Xeon 6975P-C).", "PBEsol+U DFPT permittivity and Born charges with their ground state (56 atoms, 36 k-points, 4×4×4 k-mesh for the field's response in a reduced basis, spin-polarised): 14 min on 32 vCPUs (AMD EPYC).", "phono3py and FourPhonon, phonon Boltzmann transport with three-phonon scattering and randomly sampled four-phonon processes, after a fit of force constants to given forces (28 atoms, 245 three-phonon q-points): 5.1 min on 16 vCPUs (AMD EPYC).", "Together these used 19 vCPU-hours and 19 s of an H100."]}}